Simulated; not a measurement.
{"formula": "Gd4O4(BO3)Cl", "space_group": "P2_1/c", "property": "band gap", "method": {"name": "HSE06, without phonons or spin–orbit coupling", "program": "dft", "known_error": "In our tests on 19 crystals other than halides to which it gave over 6 eV, HSE06 missed the measured gap, mostly an edge of absorption, by 0.65 eV on average, and was usually too narrow."}, "notes": ["HSE06 with spin–orbit coupling isn't set up here for magnets.", "Coordinates of k are in the reciprocal axes of the conventional cell.", "The remaining notes are on the crystal's structure and ground state.", "r²SCAN can choose the wrong magnetic order, or give one to a crystal that really has none."], "structure": {"cell": {"a": 8.747, "b": 8.135, "c": 12.479, "beta": 121.14}, "sites": [["Gd", "4e", 0.0745, 0.1376, 0.4212], ["Gd", "4e", 0.0807, 0.6176, 0.4122], ["Gd", "4e", 0.3002, 0.1262, 0.7811], ["Gd", "4e", 0.3187, 0.6143, 0.7807], ["B", "4e", 0.3679, 0.1302, 0.0867], ["O", "4e", 0.0403, 0.1224, 0.5969], ["O", "4e", 0.0694, 0.6225, 0.5922], ["O", "4e", 0.1769, 0.1169, 0.2811], ["O", "4e", 0.1924, 0.6369, 0.2757], ["O", "4e", 0.2785, 0.1144, 0.9585], ["O", "4e", 0.3847, 0.2155, 0.6359], ["O", "4e", 0.4283, 0.5059, 0.6615], ["Cl", "4e", 0.3836, 0.6441, 0.0348]], "relaxed_in": "r²SCAN", "starting_structure": "a calculated one from the Materials Project"}, "values": {"band_gap_eV": 6.14, "gap_type": "indirect", "valence_top_at": "Γ", "conduction_bottom_at": "zone-boundary point k = (0.5, 0, −0.5)", "least_direct_gap_eV": 6.2, "least_direct_gap_at": "Γ", "band_gap_with_spin_orbit_eV": null}, "ground_state": {"method": "r²SCAN", "program": "dft", "energy_above_hull_meV_per_atom": 0, "band_gap_eV": 4.52, "magnetic_order": "antiferromagnetic"}, "run_times": {"this_property": ["HSE06 single point with band energies (52 atoms, 8 k-points, bands at 4 k-points, spin-polarised): 1.7 min on 32 vCPUs (AMD EPYC)."]}}